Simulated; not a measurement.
{"formula": "GaAs", "crystal": "GaAs", "space_group": "F-43m", "property": "how much a point defect lowers the lattice thermal conductivity", "of": {"defect": "Ir on Ga's site", "site": "4a (0, 0, 0)", "charge": 1, "unpaired_electrons": 1, "guest's_distance_from_that_site_in_r²SCAN_Å": 0.04, "masses_amu": {"Ir": 192.2, "Ga": 69.7}, "1e20_per_cm3_as_percent_of_the_atoms": 0.23}, "series": ["Defects on Ga's site in GaAs, at a charge of +1, as scatterers of heat", "Ir on Ga's site in GaAs, at each charge, as a scatterer of heat", "Ir on Ga's site in different crystals, at a charge of +1, as a scatterer of heat"], "method": {"programs": "VASP 6.6.1 for the forces, phono3py 4.13 for three-phonon scattering and the Boltzmann equation, FourPhonon 1.3 for four-phonon scattering, and our own scripts for the sum over the three lowest branches, isotope scattering (by Tamura's formula), relaxations, force constants and T-matrix", "steps": ["The defect's spin and starting structure were taken from a separate search of ours in VASP, among several structures. By that search's energies in r²SCAN, set against HSE06's band edges, this is its stable charge for Fermi levels from 0.09 to 0.55 eV above the valence-band top, in a gap of 1.36 eV.", "It was relaxed in r²SCAN in supercells of 64 and 216 sites, and from r²SCAN's structure in HSE06 and in PBEsol in 64, each at that method's own lattice constants, in a uniform background charge, with its spin held. Since one k-point can distort a defect in the small supercell, r²SCAN relaxed it there with 4 symmetric ones, and the force that one alone then leaves was taken out of the other two methods' relaxations. Its distances and stretching constants are given for the large supercell in r²SCAN, and for the small one in the other two. ", "In each of those, force constants were calculated for the guest and its first neighbours, and for any far-moved or spin-bearing atoms and their neighbours, by moves of ±0.02 Å, with symmetry used for equivalent atoms. In r²SCAN's small supercell that was done for the nearest 17 atoms, out to about the second neighbours, and every method takes the outer ones' part from there. HSE06 and PBEsol take the change from the small supercell to the large one from r²SCAN. Further out, to about 11 Å, the change in the force constants comes from the defect's strain and the pure crystal's third-order constants.", "Each phonon's rate of scattering is the T-matrix's, which holds to all orders for one defect in an endless crystal (after Mingo and others, 2010). It's averaged over the defect's orientations, multiplied by the concentration, and added to the phonon's other rates. A rate that is given for a frequency is a weighted mean over the phonons within about 12% of it, each scaled to it as the fourth power (or within about 20% and as the square, for the pure crystal's). So near a sharp resonance it can be far from the rate at that very frequency. Mass and bonds interfere, so their separate parts don't add up to the whole. A resonance here is a frequency at which one scattering channel's phase shift rises through an odd multiple of π/2, where that channel scatters as strongly as it can. It may be sharp or very broad, and is counted only if the shift goes on by at least 0.1π before it falls back. The shifts are found with the crystal's spectrum smoothed over about 0.2% of its highest frequency, so a resonance that needs a sharper feature of that spectrum, such as a flat band's edge, isn't counted. In 200 tests on coarser grids of frequencies and wavevectors, 96% gave the same result within 3%. In the others the lowest resonance moved by up to 60%, or was found on only one grid.", "The pure crystal was relaxed in each method, at 0 K and with no thermal expansion. HSE06's was relaxed in r²SCAN with the hybrid's change in the forces and stress added, as found in a supercell of 64 atoms.", "Its harmonic force constants come from moving each atom by ±0.02 Å, in r²SCAN in a supercell of 216 atoms. HSE06's and PBEsol's are those, plus the method's own difference from r²SCAN in 64 atoms. Each supercell has one k-point, away from Γ, and a cutoff of 420 eV. The host's Ga has its d shell in the PAW core. The dipoles' long-range part has VASP's Born charges in PBEsol, and the electronic permittivity in r²SCAN from our DFT code. It's multiplied by 1.01 in HSE06 and 0.88 in PBEsol, as fitted to their distant force constants.", "Its third- and fourth-order constants were fitted to the forces in small, randomly shaken supercells, in r²SCAN and in PBEsol. HSE06 has no fit of its own. It takes r²SCAN's, with the third order multiplied by 1.03, the ratio of the two methods' cubic forces in one shaken supercell.", "The conductivity is the lattice's alone, with three-phonon, four-phonon and natural isotope scattering, and is a mean over directions unless one is named. Relaxation times were summed over a mesh of 29,791 wavevectors, except in the three lowest branches, which our own script summed over 6,000 distinct ones that crowd towards Γ. There the three- and four-phonon rates are interpolated, with the three-phonon ones near Γ calculated on meshes two and four times as fine. For longer waves than were calculated, both are taken to fall as the square of the frequency. What the full solution of the Boltzmann equation adds to the relaxation times' result was taken from a mesh of 9,261 wavevectors, and the tunnelling between branches was added."], "known_error": "This method missed our pass mark against measurements at 300 K. For 11 impurities that give few free carriers, r²SCAN's added thermal resistivity is typically off by a factor of 1.6, either way, where the mark was 1.5. The worst three are off by 2.5 to 3, and the conductivity itself typically by 22%. Of 21 pairs of their samples that differ clearly, 15 are in the right order. A twelfth impurity gave no result. It's much worse for dopants that give free carriers. For five in Si, 3C-SiC and GaN, the measured added resistivity is typically four times r²SCAN's, and can be far more, probably because the carriers' own scattering is left out. So these values aren't those of a crystal with that many free carriers. The change in the force constants is cut off beyond the nearest atoms, in every method alike. Against r²SCAN's own forces for a frozen sound wave, on ten dopants, that put the bonds' part of the scattering off by about 10% in the middle of the acoustic band, and by a typical factor of 1.5 (2.7 at worst) at the lowest frequencies tested, either way. Against published calculations of 12 defects, r²SCAN's added resistivity is within 40% for nine. For three shallow dopants it's about two to four times smaller than theirs, which we haven't explained."}, "results": {"r²SCAN": {"mean_conductivity_at_300_K_without_free_carriers_W_per_m_K": {"pure": 43.2, "1e17 per cm³": 42.8, "1e18 per cm³": 40.6, "1e19 per cm³": 32.3, "1e20 per cm³": 17.1, "1e21 per cm³": 5.85}, "defects_per_cm3_that_lower_it_by": {"a tenth": 2.1e+18, "half": 5.3e+19}, "with_1e20_defects_per_cm3": {"fall_at_300_K_percent": 60, "added_thermal_resistivity_at_300_K_m_K_per_kW": 35, "conductivity_at_300_K_with_part_of_the_scattering_W_per_m_K": {"the change of mass alone": 26.8, "the change of the bonds alone": 19.4}, "other_conductivities_W_per_m_K": {"at 200 K": {"pure": 70.5, "with_defects": 22.4}, "at 400 K": {"pure": 30.7, "with_defects": 14.0}, "at 600 K": {"pure": 19.0, "with_defects": 10.3}, "with boundaries that limit free paths to 20 nm, at 300 K": {"pure": 7.19, "with_defects": 5.03}, "with boundaries that limit free paths to 100 nm, at 300 K": {"pure": 16.6, "with_defects": 8.63}, "with boundaries that limit free paths to 1000 nm, at 300 K": {"pure": 31.2, "with_defects": 12.0}}, "below_which_half_of_the_heat_is_carried_by_relaxation_times_at_300_K": {"frequency_THz": {"pure": 1.8}, "free_path_nm": {"pure": 190}}, "mean_scattering_rates_of_phonons_at_300_K_per_ns": {"0.5 THz": {"by_the_defects": 0.62, "by_their_mass_alone": 0.037, "by_their_bonds_alone": 0.57, "in_the_pure_crystal": 2.2}, "1 THz": {"by_the_defects": 36, "by_their_mass_alone": 1.0, "by_their_bonds_alone": 30, "in_the_pure_crystal": 4.8}, "1.5 THz": {"by_the_defects": 160, "by_their_mass_alone": 21, "by_their_bonds_alone": 170, "in_the_pure_crystal": 9.0}, "2 THz": {"by_the_defects": 77, "by_their_mass_alone": 62, "by_their_bonds_alone": 50, "in_the_pure_crystal": 30}, "3 THz": {"by_the_defects": 53, "by_their_mass_alone": 24, "by_their_bonds_alone": 52, "in_the_pure_crystal": 49}, "4 THz": {"by_the_defects": 38, "by_their_mass_alone": 8.7, "by_their_bonds_alone": 8.8, "in_the_pure_crystal": 85}}}, "lowest_resonance": {"frequency_THz": 1.3}, "the_guest's_neighbours": [{"to": "3 As", "distance_Å": 2.38, "stretching_constant_eV_per_Å2": 9.5}, {"to": "1 As", "distance_Å": 2.4, "stretching_constant_eV_per_Å2": 8.2}], "Ga's_neighbours_in_the_pure_crystal": [{"to": "4 As", "distance_Å": 2.46, "stretching_constant_eV_per_Å2": 5.9}], "principal_stiffnesses_against_moving_that_atom_alone_eV_per_Å2": {"Ir": [15.6, 16.0, 16.0], "Ga in the pure crystal": [9.6, 9.6, 9.6]}}, "HSE06": {"mean_conductivity_at_300_K_without_free_carriers_W_per_m_K": {"pure": 46.9, "1e17 per cm³": 46.3, "1e18 per cm³": 43.2, "1e19 per cm³": 33.1, "1e20 per cm³": 16.2, "1e21 per cm³": 4.81}, "defects_per_cm3_that_lower_it_by": {"a tenth": 1.4e+18, "half": 3.8e+19}, "with_1e20_defects_per_cm3": {"fall_at_300_K_percent": 65, "added_thermal_resistivity_at_300_K_m_K_per_kW": 40, "conductivity_at_300_K_with_part_of_the_scattering_W_per_m_K": {"the change of mass alone": 28.6, "the change of the bonds alone": 18.8}, "other_conductivities_W_per_m_K": {"at 200 K": {"pure": 76.5, "with_defects": 20.6}, "at 400 K": {"pure": 33.4, "with_defects": 13.5}, "at 600 K": {"pure": 20.8, "with_defects": 10.1}, "with boundaries that limit free paths to 20 nm, at 300 K": {"pure": 7.42, "with_defects": 5.15}, "with boundaries that limit free paths to 100 nm, at 300 K": {"pure": 17.3, "with_defects": 8.8}, "with boundaries that limit free paths to 1000 nm, at 300 K": {"pure": 33.3, "with_defects": 11.7}}, "below_which_half_of_the_heat_is_carried_by_relaxation_times_at_300_K": {"frequency_THz": {"pure": 1.8}, "free_path_nm": {"pure": 220}}, "mean_scattering_rates_of_phonons_at_300_K_per_ns": {"0.5 THz": {"by_the_defects": 2.0, "by_their_mass_alone": 0.035, "by_their_bonds_alone": 1.9, "in_the_pure_crystal": 1.9}, "1 THz": {"by_the_defects": 410, "by_their_mass_alone": 0.93, "by_their_bonds_alone": 330, "in_the_pure_crystal": 4.4}, "1.5 THz": {"by_the_defects": 79, "by_their_mass_alone": 17, "by_their_bonds_alone": 86, "in_the_pure_crystal": 7.9}, "2 THz": {"by_the_defects": 78, "by_their_mass_alone": 68, "by_their_bonds_alone": 45, "in_the_pure_crystal": 27}, "3 THz": {"by_the_defects": 55, "by_their_mass_alone": 24, "by_their_bonds_alone": 54, "in_the_pure_crystal": 50}, "4 THz": {"by_the_defects": 36, "by_their_mass_alone": 7.6, "by_their_bonds_alone": 8.7, "in_the_pure_crystal": 70}}}, "lowest_resonance": {"frequency_THz": 1.1}, "the_guest's_neighbours": [{"to": "4 As", "distance_Å": 2.39, "stretching_constant_eV_per_Å2": 9.3}], "Ga's_neighbours_in_the_pure_crystal": [{"to": "4 As", "distance_Å": 2.45, "stretching_constant_eV_per_Å2": 6.1}], "principal_stiffnesses_against_moving_that_atom_alone_eV_per_Å2": {"Ir": [15.9, 16.1, 16.1], "Ga in the pure crystal": [10.0, 10.0, 10.0]}}, "PBEsol": {"mean_conductivity_at_300_K_without_free_carriers_W_per_m_K": {"pure": 36.9, "1e17 per cm³": 36.7, "1e18 per cm³": 35.2, "1e19 per cm³": 28.5, "1e20 per cm³": 15.9, "1e21 per cm³": 6.02}, "defects_per_cm3_that_lower_it_by": {"a tenth": 2.7e+18, "half": 6.3e+19}, "with_1e20_defects_per_cm3": {"fall_at_300_K_percent": 57, "added_thermal_resistivity_at_300_K_m_K_per_kW": 36, "conductivity_at_300_K_with_part_of_the_scattering_W_per_m_K": {"the change of mass alone": 23.5, "the change of the bonds alone": 17.8}, "other_conductivities_W_per_m_K": {"at 200 K": {"pure": 61.0, "with_defects": 21.4}, "at 400 K": {"pure": 26.2, "with_defects": 12.8}, "at 600 K": {"pure": 16.1, "with_defects": 9.22}, "with boundaries that limit free paths to 20 nm, at 300 K": {"pure": 6.14, "with_defects": 4.39}, "with boundaries that limit free paths to 100 nm, at 300 K": {"pure": 13.6, "with_defects": 7.43}, "with boundaries that limit free paths to 1000 nm, at 300 K": {"pure": 25.8, "with_defects": 10.6}}, "below_which_half_of_the_heat_is_carried_by_relaxation_times_at_300_K": {"frequency_THz": {"pure": 1.6}, "free_path_nm": {"pure": 250}}, "mean_scattering_rates_of_phonons_at_300_K_per_ns": {"0.5 THz": {"by_the_defects": 0.66, "by_their_mass_alone": 0.047, "by_their_bonds_alone": 0.6, "in_the_pure_crystal": 1.9}, "1 THz": {"by_the_defects": 40, "by_their_mass_alone": 1.5, "by_their_bonds_alone": 34, "in_the_pure_crystal": 5.0}, "1.5 THz": {"by_the_defects": 110, "by_their_mass_alone": 47, "by_their_bonds_alone": 110, "in_the_pure_crystal": 11}, "2 THz": {"by_the_defects": 65, "by_their_mass_alone": 39, "by_their_bonds_alone": 50, "in_the_pure_crystal": 44}, "3 THz": {"by_the_defects": 53, "by_their_mass_alone": 22, "by_their_bonds_alone": 47, "in_the_pure_crystal": 70}, "4 THz": {"by_the_defects": 52, "by_their_mass_alone": 13, "by_their_bonds_alone": 11, "in_the_pure_crystal": 130}}}, "lowest_resonance": {"frequency_THz": 1.3}, "the_guest's_neighbours": [{"to": "4 As", "distance_Å": 2.37, "stretching_constant_eV_per_Å2": 9.6}], "Ga's_neighbours_in_the_pure_crystal": [{"to": "4 As", "distance_Å": 2.46, "stretching_constant_eV_per_Å2": 5.9}], "principal_stiffnesses_against_moving_that_atom_alone_eV_per_Å2": {"Ir": [16.2, 16.2, 16.3], "Ga in the pure crystal": [9.3, 9.3, 9.3]}}}, "agreement": "At 300 K, 1e20 of these defects per cm³ lower the mean conductivity by 60% in r²SCAN, 65% in HSE06 and 57% in PBEsol. So the methods agree closely on the added resistivity, whose largest value is 1.14 times the smallest. Beside that of the Ga that it replaces, the guest's mean stiffness is 65% higher in r²SCAN, 61% higher in HSE06 and 74% higher in PBEsol. In every method the change of the bonds alone scatters more than that of mass. The lowest resonance is at 1.3 THz in r²SCAN, 1.1 THz in HSE06 and 1.3 THz in PBEsol.", "structure": {"host": {"cell_in_Å": {"r²SCAN": {"a": 5.672}, "HSE06": {"a": 5.667}, "PBEsol": {"a": 5.683}}, "sites_in_r²SCAN": [["Ga", "4a", 0.0, 0.0, 0.0], ["As", "4c", 0.25, 0.25, 0.25]], "starting_structure": "a measured one from the Crystallography Open Database"}, "the_guest's_place_in_r²SCAN_as_fractions_of_the_cell": [0.996, 0.996, 0.004], "nearby_atoms_in_r²SCAN_in_Å_from_the_guest_with_x_along_a_and_y_in_the_plane_of_a_and_b": [["Ir", 0.0, 0.0, 0.0], ["As", 1.41, 1.41, 1.3], ["As", -1.3, 1.41, -1.41], ["As", 1.41, -1.3, -1.41], ["As", -1.38, -1.38, 1.38], ["Ga", -2.8, 0.0, -2.85], ["Ga", 2.85, 0.0, 2.8], ["Ga", 2.85, -2.8, 0.0], ["Ga", 0.0, -2.8, -2.85], ["Ga", -2.8, 2.85, 0.0], ["Ga", 0.0, 2.85, 2.8], ["Ga", -2.83, -2.83, -0.02], ["Ga", 0.02, -2.83, 2.83], ["Ga", -2.83, 0.02, 2.83], ["Ga", 2.88, 2.88, -0.06], ["Ga", 0.06, 2.88, -2.88], ["Ga", 2.88, 0.06, -2.88]]}, "notes": {"on all the methods": ["These values are for this defect alone, spread at random, with no clusters or precipitates. The higher concentrations may be far more than the crystal can dissolve.", "A charged defect comes with free carriers or with other defects that balance its charge, and their own scattering is left out, as is any heat that carriers conduct. For a shallow dopant, the free carriers can scatter more than the dopant does.", "The charge's pull on the ions is included only within the supercell. In 16 tests in r²SCAN, carrying it on to 11 Å by Coulomb's law typically raised the added resistivity by about 10% (from −4 to +21%), so it's probably a little low here, unless other charges screen that pull. The rates at the lowest frequencies typically rose by half, and at most nearly threefold, while some others fell. In 56 more tests it moved the lowest resonance by over 10% in about a tenth, and at most by a factor of two.", "Scattering by the defect's spin, or by its hopping between equivalent distortions, is left out.", "Spin–orbit coupling is left out.", "In r²SCAN, the added resistivity at 1e20 per cm³ changes by 1.1% without the finest mesh of wavevectors, by relaxation times, and by 0.73% if the second neighbours' own force constants come from the strain alone.", "The pure crystal's own force constants and scattering rates were calculated once beforehand, in 113 core-hours, which the runs below leave out.", "VASP prints its BRMIX warning once in a charged cell's first, rough run, since that starts from neutral atoms' density. That one is harmless."]}, "run_times": ["r²SCAN relaxation in VASP, 2 runs (64 to 216 atoms): 553 to 1,901 s each on 32 vCPUs (AMD EPYC, Intel Xeon).", "r²SCAN relaxation in VASP (64 atoms): 125 s on 16 vCPUs (Intel Xeon).", "r²SCAN force constants in VASP, 2 runs (64 atoms): 558 to 1,748 s each on 16 vCPUs (AMD EPYC).", "the change in the force constants, and the supercell's stability, 4 runs: 1 to 2 s each on 4 vCPUs (AMD EPYC, Intel Xeon).", "r²SCAN force constants in VASP, 3 runs (216 atoms): 2,207 to 4,619 s each on 32 vCPUs (AMD EPYC).", "the T-matrix, and the Boltzmann equation in phono3py, 3 runs: 409 to 446 s each on 16 vCPUs (AMD EPYC).", "the scattering's phase shifts, for any resonances, 3 runs: 64 to 83 s each on 16 vCPUs (AMD EPYC).", "HSE06 relaxation in VASP (64 atoms): 1,018 s on 16 vCPUs (AMD EPYC).", "HSE06 single point, with the orbitals' phases, in VASP (64 atoms): 484 s on 16 vCPUs (AMD EPYC).", "HSE06 force constants in VASP, 3 runs (64 atoms): 1,245 to 1,787 s each on 16 vCPUs (AMD EPYC).", "PBEsol relaxation in VASP (64 atoms): 195 s on 16 vCPUs (AMD EPYC).", "PBEsol force constants in VASP (64 atoms): 576 s on 16 vCPUs (AMD EPYC)."]}